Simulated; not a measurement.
{"formula": "Ag2Cu(NO3)4", "space_group": "P-1", "property": "dielectric response", "method": {"name": "r²SCAN finite displacements for the vibrations and the Born charges, by forces and Berry phases, and HSE06 perturbation theory for the electronic permittivity, at 0 K, in its magnetic order", "program": "dft", "known_error": "In our tests of this method on magnetic insulators in which HSE06 gave a value, most of them with a U, the electronic permittivity was typically 5% from the measured one (12 crystals, whose mean errors reached 10%), and the static one typically 7% (15, many measured at room temperature, whose mean errors reached 21%)."}, "notes": ["Perturbation theory here doesn't take r²SCAN with spin, so the electronic permittivity is HSE06's, on the same structure.", "The indices and the reflectance, at normal incidence, hold well below the gap and above the vibrations, and the polarisability is by Clausius and Mossotti's relation. A single permittivity is a mean over directions, and the single index and the reflectance follow from the mean electronic permittivity. The principal indices are listed lowest first, and the birefringence is their spread.", "Tensors have x along a and y in the plane of a and b, and a Born tensor is that of the atom at its site's listed position, with a row for each direction of the field. An element's sites are numbered in the structure's order.", "The listed frequencies are harmonic, at Γ and transverse, with each degenerate set given once. Stability away from Γ wasn't calculated.", "The remaining notes are on the crystal's structure and ground state.", "r²SCAN can choose the wrong magnetic order, or give one to a crystal that really has none."], "caution": "Some of these results are doubtful; see the notes after them.", "structure": {"cell": {"a": 7.549, "b": 8.035, "c": 8.623, "alpha": 66.06, "beta": 87.53, "gamma": 86.49}, "sites": [["Ag", "2i", 0.0552, 0.7965, 0.5321], ["Ag", "2i", 0.4263, 0.291, -0.0137], ["Cu", "1a", 0, 0, 0], ["Cu", "1h", 0.5, 0.5, 0.5], ["N", "2i", 0.0915, 0.3436, 0.778], ["N", "2i", 0.2253, 0.8489, 0.8369], ["N", "2i", 0.2946, 0.4026, 0.2978], ["N", "2i", 0.3975, 0.8664, 0.3085], ["O", "2i", 0.0344, 0.6789, 0.2959], ["O", "2i", 0.0967, 0.9168, 0.7406], ["O", "2i", 0.1393, 0.215, 0.9223], ["O", "2i", 0.1787, 0.4814, 0.7257], ["O", "2i", 0.2183, 0.8588, 0.9814], ["O", "2i", 0.2297, 0.4057, 0.1686], ["O", "2i", 0.2382, 0.311, 0.4436], ["O", "2i", 0.2933, 1.0008, 0.2657], ["O", "2i", 0.3582, 0.728, 0.448], ["O", "2i", 0.3559, 0.7733, 0.7987], ["O", "2i", 0.4294, 0.5005, 0.2831], ["O", "2i", 0.466, 0.1431, 0.7715]], "relaxed_in": "r²SCAN", "starting_structure": "a calculated one from the Materials Project"}, "values": {"static_permittivity": 6.86, "electronic_permittivity": 2.8, "ionic_permittivity": 4.06, "refractive_index": 1.67, "principal_refractive_indices": [1.642, 1.668, 1.708], "birefringence": 0.066, "reflectance_below_the_gap": 0.063, "electronic_polarisability_Å3_per_formula_unit": 21.3, "static_permittivity_tensor": [[6.12, 0.99, -1.01], [0.99, 8.0, -1.51], [-1.01, -1.51, 6.46]], "electronic_permittivity_tensor": [[2.79, 0, 0.02], [0, 2.71, -0.05], [0.02, -0.05, 2.9]], "born_charges_e": [{"site": "Ag1", "mean": 1.37, "tensor": [[1.47, 0.15, -0.07], [0.02, 1.25, 0.05], [-0.11, 0.07, 1.39]]}, {"site": "Ag2", "mean": 1.34, "tensor": [[1.44, -0.03, 0.18], [0, 1.13, -0.17], [0.06, 0.08, 1.45]]}, {"site": "Cu1", "mean": 1.84, "tensor": [[1.71, -0.03, -0.57], [-0.32, 2.21, -0.24], [-0.89, -0.18, 1.59]]}, {"site": "Cu2", "mean": 1.86, "tensor": [[1.61, -0.15, 0.71], [0.13, 2.07, 0.15], [0.77, -0.07, 1.89]]}, {"site": "N1", "mean": 2.03, "tensor": [[1.81, 0.96, 0.46], [0.74, 1.78, -1.42], [0.83, -1.04, 2.51]]}, {"site": "N2", "mean": 2.0, "tensor": [[2.29, -1.28, -0.13], [-0.61, 1.22, 1.32], [1.01, 0.45, 2.48]]}, {"site": "N3", "mean": 2.02, "tensor": [[2.07, 1.2, -0.58], [1.65, 1.39, 0.19], [0.62, 0.34, 2.6]]}, {"site": "N4", "mean": 2.01, "tensor": [[1.81, -0.83, -0.55], [-0.68, 1.81, -1.39], [-0.9, -1.08, 2.41]]}, {"site": "O1", "mean": -0.93, "tensor": [[-1.2, -0.43, -0.52], [-0.23, -0.62, 0.09], [-0.53, -0.06, -0.97]]}, {"site": "O2", "mean": -1.08, "tensor": [[-1.27, 0.3, -0.51], [0.07, -0.63, -0.27], [-0.93, -0.04, -1.35]]}, {"site": "O3", "mean": -1.1, "tensor": [[-0.64, -0.17, -0.16], [-0.08, -0.96, 0.89], [-0.34, 0.76, -1.71]]}, {"site": "O4", "mean": -1.12, "tensor": [[-1.05, -0.65, 0.25], [-0.63, -1.41, 0.73], [0.09, 0.61, -0.91]]}, {"site": "O5", "mean": -1.03, "tensor": [[-0.71, 0.43, 0.15], [0.32, -0.79, -0.82], [0, -0.58, -1.58]]}, {"site": "O6", "mean": -1.05, "tensor": [[-0.8, -0.27, -0.28], [-0.46, -0.85, -0.55], [-0.59, -0.57, -1.5]]}, {"site": "O7", "mean": -1.02, "tensor": [[-0.98, -0.39, 0.68], [-0.45, -0.49, 0.15], [0.3, 0.2, -1.59]]}, {"site": "O8", "mean": -1.1, "tensor": [[-1.04, 0.62, -0.15], [0.66, -1.37, 0.68], [0, 0.54, -0.9]]}, {"site": "O9", "mean": -1.1, "tensor": [[-0.69, 0.15, 0.24], [-0.02, -1.07, 0.84], [0.29, 0.83, -1.54]]}, {"site": "O10", "mean": -1.03, "tensor": [[-1.52, 0.87, 0.26], [0.63, -0.89, -0.37], [-0.13, -0.15, -0.68]]}, {"site": "O11", "mean": -1.09, "tensor": [[-1.42, -0.85, 0.06], [-1.05, -1.02, -0.03], [-0.25, -0.21, -0.85]]}, {"site": "O12", "mean": -0.95, "tensor": [[-1.22, 0.33, 0.59], [0.21, -0.61, 0.13], [0.64, -0.03, -1.01]]}], "infrared_active_frequencies_cm-1": [34, 41, 44, 52, 56, 78, 79, 88, 91, 96, 102, 108, 111, 114, 121, 133, 137, 149, 157, 166, 178, 187, 197, 199, 201, 224, 229, 238, 244, 338, 340, 343, 366, 711, 715, 724, 726, 764, 767, 769, 780, 784, 786, 790, 796, 1030, 1033, 1040, 1060, 1284, 1284, 1292, 1320, 1455, 1479, 1491, 1512], "permittivity_that_each_adds": [0.8, 0.42, 0.73, 0.49, 0.04, 0.0, 0.07, 0.22, 0.03, 0.02, 0.06, 0.07, 0.02, 0.04, 0.06, 0.09, 0.04, 0.03, 0.01, 0.05, 0.04, 0.03, 0.06, 0.05, 0.01, 0.04, 0.01, 0.01, 0.0, 0.06, 0.0, 0.05, 0.05, 0.0, 0.0, 0.0, 0.0, 0.0, 0.0, 0.0, 0.0, 0.0, 0.0, 0.0, 0.0, 0.0, 0.03, 0.01, 0.0, 0.05, 0.06, 0.03, 0.04, 0.03, 0.03, 0.04, 0.01], "other_optical_frequencies_cm-1": [28, 38, 51, 55, 63, 67, 69, 80, 85, 89, 101, 109, 112, 121, 127, 131, 134, 154, 157, 165, 175, 183, 185, 202, 224, 234, 243, 248, 294, 302, 708, 712, 721, 722, 750, 753, 766, 773, 784, 785, 791, 797, 1030, 1034, 1044, 1061, 1279, 1297, 1330, 1351, 1460, 1479, 1496, 1508], "highest_polar_longitudinal_frequency_cm-1": 1535}, "ground_state": {"method": "r²SCAN", "program": "dft", "energy_above_hull_meV_per_atom": 0, "magnetic_order": "ferromagnetic", "kind_of_order_is_decided_in_this_method": false}, "notes_on_the_results": {"notes": ["Of the 4.06 that the ions add to the mean permittivity, 0.80 comes from the vibration at 34 cm⁻¹ (kinetic energy 81% Ag and 12% O), 0.73 from that at 44 cm⁻¹ (42% Ag, 37% O and 15% Cu) and 0.49 from that at 52 cm⁻¹ (58% Ag and 28% O). The polar vibrations' mean frequency, weighted by what each adds and taken over inverse squares, is 50 cm⁻¹.", "The lowest optical vibration's kinetic energy is 87% Ag and 10% O, and the highest one's 70% N and 30% O.", "Where the gap without exact exchange is narrow or closed, as it is here, HSE06's electronic permittivity can be far off.", "The structure's symmetry forbids piezoelectricity.", "For comparison, the crystal was relaxed again and calculated wholly in PBEsol, with a U of 7 eV on Cu. Its volume there is 2.5% larger. Its gap on the k-mesh is then 0.94 eV. That gives a mean electronic permittivity of 3.74 and a static one of 7.90, with the lowest vibration at 31 cm⁻¹. That relaxation, and any run in PBEsol with phonons or Berry phases, count in this record's times, but not in its values.", "The remaining notes are on the crystal's structure and ground state.", "The magnetic order is undecided, since the lowest states are too close to rank with confidence.", "The gap depends on the order: in r²SCAN and on the same k-points, another state, with opposed spins and no net moment, has a gap that is 0.10 eV wider.", "Without a U, the gap in r²SCAN of a compound with moments on an open d shell can be several times too narrow."]}, "run_times": {"this_property": ["r²SCAN finite-difference Γ-point phonons with their ground state (38 atoms, 36 k-points, spin-polarised): 95 min on 16 vCPUs (Intel Xeon).", "r²SCAN single point with Berry-phase polarisation, 115 runs (38 atoms, 4×4×4 k-mesh, spin-polarised): 42 s to 2.9 min each on 16 vCPUs, summing to 3.2 h.", "HSE06 single point (38 atoms, 12 k-points, spin-polarised): 2.2 min on 16 vCPUs (Intel Xeon).", "HSE06 DFPT permittivity and Born charges with their ground state (38 atoms, 12 k-points, further k-points of its own for the field's response, spin-polarised): 22 min on 32 vCPUs (Intel Xeon).", "PBEsol+U single point, 4 runs (38 atoms, spin-polarised): from 18 s (3×3×3 k-mesh) to 2.0 min (96 k-points) on 16 vCPUs (Intel Xeon), summing to 4.0 min.", "PBEsol+U search for the lowest filling of the orbitals (38 atoms, 8 k-points, spin-polarised, light settings): 2.0 min on 4 vCPUs (Intel Xeon).", "PBEsol+U relaxation, 2 runs (38 atoms, spin-polarised): 40 s (48 k-points, 2 steps) and 83 s (3×3×3 k-mesh, 11 steps) on 16 vCPUs (Intel Xeon).", "PBEsol+U single point with band energies, 3 runs (38 atoms, 96 k-points, spin-polarised): from 93 s (bands at 76 k-points) to 4.8 min (bands at 178 k-points) on 16 vCPUs (Intel Xeon), summing to 8.3 min.", "PBEsol+U DFPT Γ-point phonons, permittivity and Born charges with their ground state (38 atoms, 48 k-points, further k-points of its own for the field's response, spin-polarised): 31 min on 16 vCPUs (Intel Xeon).", "Together these used 100 vCPU-hours."]}}